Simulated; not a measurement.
{"formula": "DyMoO4Cl", "space_group": "C2/m", "property": "barrier to an ion's migration", "of": {"ion": "Cl", "charge": -1, "mechanism": "vacancy", "path": "the easiest that leads in all three directions"}, "method": {"name": "r²SCAN in a supercell, on paths from nudged elastic bands in the learned potential PET-OMat", "program": "Our DFT code, with UPET 0.3.1 and ASE 3.30 for the paths", "known_error": "For halide vacancies in seven simple salts in our tests, plain r²SCAN missed measured barriers by about 0.15 eV on average, and made the fluorides' too low; the highest of those barriers is about 1.0 eV."}, "notes": ["The barrier is the least energy, above the lowest form of one isolated vacancy, at which the hops that were found join into one network in three directions. The energy to make the vacancy, its binding to other defects, and zero-point motion are left out.", "The supercell has 56 atoms and repeats every 9.9 Å, with the crystal's lattice held. The vacancy is made by removing Cl⁻, against a uniform background charge, so no polaron goes with it.", "The potential's own figures come from structures that the learned potential PET-OMat relaxed and DFT didn't. The potential was trained on PBE, and has no notion of charge.", "The search follows a limited number of forms and hops, and can miss a lower path.", "Fixed settings of the search for hops, unless a run says otherwise: BFGS relaxes the defect's forms to 0.015 eV/Å or for 150 steps, whichever comes first. Each hop is first relaxed halfway along, in up to 5 of the roomiest ways past the atoms in between. Only hops that may bear on a barrier, and a few more, get a band, by one of those ways. Another way gets one only if its middle lies below that band's top, so a lower way can be missed. A band starts with 5 to 9 images between its ends, and has springs of 1 eV/Å² and the improved tangent. FIRE moves it to 0.3 eV/Å or for 25 steps, and then, with its top image climbing and looser limits for the others, to 0.04 eV/Å or for 80 steps. A band that passes a resting place is split there. A top image that hasn't settled is then moved on its own, by BFGS. A hop is given up if its ends relax to other places, if over 0.12 eV/Å is left on its top image, or if an atom jumps over 2.2 Å between images. In a larger cell BFGS relaxes each form and saddle to 0.01 eV/Å or for 110 steps, with a saddle kept from moving along its unstable mode, or along its band if none is found. It counts as lost there if its fastest atom's distance to one of its 4 nearest neighbours changes by over 0.3 Å. Any band still running 120 minutes into the search is stopped, and so is any relaxation at 180 minutes.", "Fixed settings of the denser bands in PET-OMat: up to 12 hops that still have no saddle, and may decide the easiest path or the barrier that was asked for, get such bands from two starts, and keep the lower. Those have 7 to 35 images between their ends, whatever number the run has set, and springs of 5 eV/Å². FIRE moves them whole for up to 250 steps, and only then do their top images climb, by BFGS. They are given up 220 minutes into the search, and in this potential the search's other two limits on time are 180 minutes longer than usual.", "Fixed settings of DFT's correction of a hop: it takes up to 10 quasi-Newton steps, which start from the potential's force constants and move no atom over 0.2 Å. They end once the next is predicted to change the energy by under 0.02 eV, or 0.06 after the last that is allowed, and that change is added. A saddle whose first forces reach 0.15 eV/Å (rms) is also tested by a step off it, if any step is left.", "The remaining notes are on the crystal's structure and ground state.", "Dy is calculated as trivalent, with its 4f electrons held in the core, so their moment and levels are left out. Its PAW file is pslibrary's, regenerated with an added f projector that was set by agreement with VASP.", "The gap in r²SCAN is usually too narrow, but the 4f levels that are left out, above all Pr's and Tb's, can really lie inside a wide gap, and make the real one narrower still."], "structure": {"cell": {"a": 10.223, "b": 7.224, "c": 6.82, "beta": 107.25}, "sites": [["Dy", "4i", 0.2229, 0, 0.1105], ["Mo", "4i", 0.3625, 0, 0.7315], ["O", "4i", 0.2953, 0, 0.4654], ["O", "4i", 0.4584, 0, 0.2007], ["O", "8j", 0.1997, 0.3106, 0.1529], ["Cl", "4i", 0.0092, 0, 0.7636]], "relaxed_in": "r²SCAN", "starting_structure": "a calculated one from the Materials Project"}, "values": {"barrier_in_all_three_directions_eV": 1.93, "hops_calculated_in_DFT": [{"between": "two Cl sites", "length_Å": 6.19, "direction": "along ⟨111⟩", "saddle_above_the_lowest_form_eV": 1.93}], "neighbours_of_the_moving_ion": {"at_the_limiting_saddle": "2 Dy at 2.59 to 2.72 Å and 5 O at 2.85 to 3.29 Å", "nearest_other_atom_there": "Cl at 3.18 Å", "nearest_Dy_there_had_they_not_moved": "1.98 to 2.78 Å", "nearest_Dy_when_it_is_on_its_lattice_site": "2 at 2.70 to 2.75 Å"}, "by_the_learned_potential_alone": {"barrier_in_all_three_directions_without_size_correction_eV": 1.91, "energies_along_the_limiting_hop_without_size_correction_eV": [0.0, 0.6, 1.48, 1.91, 1.84, 1.89, 1.71, 1.65, 1.64, 0.7, 0.0], "limiting_hop_bows_by_Å": 0.8}}, "ground_state": {"method": "r²SCAN", "program": "our DFT code", "energy_above_hull_meV_per_atom": 0, "magnetic_order_without_4f_moments": "none"}, "notes_on_the_results": {"notes": ["The path also needs 2 other kinds of hop, with lower saddles, which this calculation left to the potential. The search tries no hop longer than 6.3 Å, and the 1.93 eV hop is nearly that long, so it may have missed a lower path.", "The barrier isn't corrected for the strain between the defect and its periodic copies, which is often worth 0.1 eV. The potential's correction, from a cell of 280 atoms (16.1 Å), wasn't applied, since its energies shift there against each other by up to 0.37 eV, which for an anion's vacancy may come from a change of its charge in the potential, and not from strain. With the larger cell's energies, the potential's own barrier would go from 1.91 to 2.24 eV. No elastic band was run there, and its forms and saddles were only relaxed again, so one of them may have turned into another.", "In the potential, and before any correction for the cell's size, the limiting hop has a resting place on the way, 0.07 eV below the saddle.", "On the potential's vacancy and saddle, r²SCAN found forces of 0.17 eV/Å (rms). Relaxing them in r²SCAN moved atoms by up to 0.08 Å. That took 1 step for the vacancy and 1 step for the saddle.", "Of 4 candidate hops, the potential has a finished band for each. With no correction for the cell's size, it has the limiting hop's top at 1.91 eV. The lowest hops that this calculation left to the potential are one of 3.29 Å in the ac plane, with its top at 0.11 eV; one of 3.54 Å along c, at 1.07 eV; one of 6.26 Å along ⟨110⟩, at 2.50 eV.", "The easiest path, which crosses the crystal along c, takes 1.15 eV, by a calculation that rests partly on structures which only the potential relaxed.", "To the potential this lattice is squeezed, with a mean pressure of 1.9 GPa, which can shift its own values. PET-OMat learned the oxides and fluorides of Mo with a Hubbard U.", "In the supercell the potential has 1.07 eV for the saddle that limits its own easiest path, and on the same structures, with no atom moved, a second potential, MACE-MPA-0, has 1.06 eV."]}, "run_times": {"this_property": ["The learned potential PET-OMat, relaxations and nudged elastic bands for a vacancy's hops, then single points of the smaller cell in MACE-MPA-0 (55 atoms, at least 4 paths, minima and saddles relaxed again with 279 atoms): 7.7 min on 16 vCPUs (AMD EPYC).", "The learned potential PET-OMat, finite-difference Hessian to precondition DFT's steps, 2 runs (55 atoms): 25 to 33 s each on 4 vCPUs (Intel Xeon).", "Our DFT code, r²SCAN single point, 5 runs (55 atoms, 1 k-point, charged cell): 19 to 21 s each on 4 vCPUs, summing to 1.7 min.", "Together these used 2.2 vCPU-hours."]}}